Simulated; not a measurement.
{"formula": "Li3Sc3GeSe8", "space_group": "R-3m", "property": "band gap", "method": {"name": "HSE06, without phonons or spin–orbit coupling, but for the values that name the coupling", "program": "dft", "known_error": "In our tests on 27 semiconductors to which it gave under 1 eV, HSE06 missed the measured gap by 0.2 eV on average."}, "notes": ["The change that spin–orbit coupling makes to the gap is from HSE06 made self-consistent with it.", "In our tests on 16 gaps under 4 eV, HSE06 with the coupling was 0.2 eV narrower than measured on average, and it can be 1 eV narrower in an ionic crystal."], "caution": "Some of these results are doubtful; see the notes after them.", "structure": {"cell": {"a": 7.649, "c": 19.27}, "sites": [["Li", "9d", 0.5, 0, 0.5], ["Sc", "9e", 0.5, 0, 0], ["Ge", "3a", 0, 0, 0], ["Se", "6c", 0, 0, 0.2533], ["Se", "18h", 0.1597, 0.8403, 0.0781]], "relaxed_in": "r²SCAN", "starting_structure": "a calculated one from the Alexandria database"}, "values": {"band_gap_eV": 0.06, "gap_type": "direct", "valence_top_at": "Γ", "conduction_bottom_at": "Γ", "least_direct_gap_eV": 0.06, "band_gap_with_spin_orbit_eV": 0.0}, "ground_state": {"method": "r²SCAN", "program": "dft", "energy_above_hull_meV_per_atom": 62, "band_gap_eV": 0.0, "magnetic_order": "none"}, "notes_on_the_results": {"notes": ["With the coupling, the bands touch or nearly do, so any gap is under 0.05 eV.", "The real crystal may still have a narrow gap.", "The remaining notes are on the crystal's structure and ground state.", "The ground state's bands, in r²SCAN, touch or overlap only slightly, and that functional can close a real gap."]}, "run_times": {"this_property": ["HSE06 single point with band energies, 10 runs (15 atoms): from 34 s (3×3×3 k-mesh, bands at 3 k-points) to 1.9 min (50 k-points, bands at 3 k-points) on 16 vCPUs (Intel Xeon), summing to 12 min.", "r²SCAN+SOC single point with band energies (15 atoms, 108 k-points, with a search for the band edges over many further k-points): 52 s on 16 vCPUs (Intel Xeon).", "HSE06+SOC single point with band energies, 4 runs (15 atoms, 50 k-points): from 3.3 min (bands at 1 k-point) to 14 min (bands at 6 k-points) on 32 vCPUs (Intel Xeon), summing to 30 min.", "Together these used 19 vCPU-hours."]}}